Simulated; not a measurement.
{"formula": "TlCuVCl5", "space_group": "C2/c", "property": "refractive index and optical absorption", "method": {"name": "r²SCAN+U+rVV10 by independent particles, moved to HSE06's gap, without excitons, local fields, phonons or spin–orbit coupling", "program": "dft", "known_error": "We have no test on magnets, and in our tests on 54 other crystals with direct gaps over 1.2 eV, it missed the refractive index measured below the gap by 3% on average."}, "notes": ["HSE06 can hold up moments and open a false gap in a compound that is really a metal, as many with one d electron or a mixed valence are.", "The onsets share the error of HSE06's gap. In our tests on 44 magnetic insulators of 3d metals, HSE06 missed the measured gap, mostly an edge of absorption, by 0.7 eV on average, and was usually too wide.", "The remaining notes are on the crystal's structure and ground state.", "r²SCAN binds monovalent Cu in halides too weakly against divalent Cu and the metal, by 0.3 to 0.5 eV for each Cu atom in our tests against measurement. So it makes the real CuCl, CuBr and CuI unstable, and halides with less Cu too stable.", "In our tests on five chlorides and bromides, the gap in r²SCAN with a U was up to 1.5 eV too narrow.", "r²SCAN+U+rVV10 can choose the wrong magnetic order, or give one to a crystal that really has none."], "caution": "Some of these results are doubtful; see the notes after them.", "values": {"refractive_index_at_long_wavelengths": 2.28, "electronic_permittivity": 5.18, "refractive_index_at_589_nm": 2.2, "refractive_index_at_589_nm_by_polarisation": {"along b": 2.36, "nearly perpendicular to the ab plane": 2.01, "at 4° from a": 2.48}, "birefringence_at_long_wavelengths": 0.361, "birefringence_at_589_nm": 0.467, "abbe_number": null, "onset_of_direct_absorption_at_1_per_μm_eV": 1.79, "onset_above_band_gap_eV": 0.02, "onset_of_direct_absorption_at_10_per_μm_eV": 1.85, "direct_absorption_at_589_nm_per_μm": 43, "efficiency_of_an_ideal_solar_cell_0.5_μm_thick_by_direct_absorption_percent": 26.6}, "structure": {"cell": {"a": 8.07, "b": 11.048, "c": 9.056, "beta": 109.63}, "sites": [["Tl", "4e", 0, 0.3513, 0.25], ["Cu", "4e", 0, 0.6809, 0.25], ["V", "4a", 0, 0, 0], ["Cl", "4e", 0, 0.0741, 0.25], ["Cl", "8f", 0.1046, 0.1959, 0.598], ["Cl", "8f", 0.2026, 0.4269, 0.9485]], "relaxed_in": "r²SCAN+U+rVV10 (U = 1 eV on V)", "starting_structure": "a calculated one from the Alexandria database"}, "ground_state": {"method": "r²SCAN+U+rVV10", "program": "dft", "energy_above_hull_meV_per_atom": 31, "magnetic_order": "ferromagnetic"}, "notes_on_the_results": {"notes": ["Every transition is moved up by 1.40 eV, which makes the least direct gap 1.79 eV, as in HSE06. That is also its band gap, to within 0.02 eV.", "The transition across r²SCAN+U+rVV10's least direct gap, at Γ, is weak: its Kane energy 2|p|²/m is 0.16 eV, as a mean over polarisations. That is summed over the 2 transitions within about 0.03 eV of the lowest. No transition at that point up to 3.0 eV higher has a mean Kane energy of 1 eV. But absorption is strong just above that gap, so the transition across the least direct gap doesn't describe the edge.", "The polarisations' onsets lie close together: their spread, from where one reaches 1 per μm to where all do, is 0.05 eV.", "Up to 9 eV, the mean ε₂, smoothed by 0.1 eV, has peaks of 8.6 at 2.0 eV, 2.2 at 3.5 eV and 1.9 at 5.1 eV.", "Light of 589 nm lies above the direct gap, so the index there is the real part of a complex one, which we haven't tested and which can change fast with the wavelength. The mean index doesn't rise from 656 nm to 486, where it is 3.61 and 1.64, so it has no Abbe number.", "Sunlight (AM1.5G) offers 20.3 mA/cm² above the band gap of 1.78 eV, of which a film 500 nm thick on a mirror, with no reflection at its front, absorbs 19.6. With only the radiative loss of a perfect absorber with that gap, a film's efficiency would be 26.6%. That is as uncertain as the absorption near the edge.", "The shift exceeds the gap that it corrects, so the strength of the absorption near the edge is uncertain. Where that absorption is strong, the index is uncertain too, even at long wavelengths. In a magnet one shift for all transitions is crude, and those within an ion's own shell, which colour many such crystals, are missing. If p, d or f levels of Tl form a band edge, spin–orbit coupling mixes them, which can brighten a weak or forbidden transition, though not one that parity forbids."]}, "run_times": {"this_property": ["HSE06 single point with band energies (16 atoms, 3×3×3 k-mesh, bands at 8 k-points, spin-polarised): 3.2 min on 16 vCPUs (Intel Xeon).", "r²SCAN+U+rVV10 single point with independent-particle optics (16 atoms, 120 k-points, 60-point k-mesh for the optics, 163 bands, k·p interpolation between the k-points, spin-polarised): 61 s on 16 vCPUs (Intel Xeon).", "r²SCAN+U+rVV10 single point with independent-particle optics (16 atoms, 120 k-points, 1 k-point for the optics, 31 empty bands, spin-polarised): 88 s on 16 vCPUs (AMD EPYC).", "Together these used 92 vCPU-minutes."]}}